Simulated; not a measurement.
{"formula": "Bi4FeS7", "space_group": "C2/m", "property": "relaxed structure and formation energy", "method": {"name": "r²SCAN", "program": "dft", "known_error": "On compounds other than oxides and halides in our tests, it missed measured formation enthalpies by 0.06 eV per atom and volumes by 1.6% on average. Its competing phases and elements may have used one too. Put on one zero, their energies agreed within 0.13 meV per atom in nine of ten, but about one magnetic run in fifty ended in another state."}, "notes": ["A learned potential took the relaxation's first steps, and DFT finished it. No distortion of lower symmetry was looked for, except any that an order of spins or orbitals brings, so the crystal may be unstable against one.", "The values with spin–orbit coupling rest on a further run, with no atom moved and the spins started along c. All the others leave it out. In our tests on four compounds of Pb, formation energies lay 0.12 eV per atom below measured enthalpies on average without the coupling, and 0.03 below with it.", "The hull is built from a list of measured and predicted phases of these elements, in the same method. Most of those were relaxed by a learned potential and then loosely by DFT, which in a few left the potential's cell as it was.", "In our tests the cohesive energies of 22 transition metals missed by 0.4 eV per atom on average, and a compound carries its elements' errors in proportion.", "Without spin–orbit coupling, which lowers free atoms of Tl, Pb, Bi and Po, the cohesive energy is too high.", "A label such as Bi1 counts that element's sites, in the structure's order.", "Our list of phases has no other structure of this formula, so none was compared.", "Its gap is called direct or indirect in the zone of the magnetic cell, which is twice as large as the crystal's primitive cell and folds its bands.", "r²SCAN's large moments can open a gap in a chalcogenide or pnictide of Fe, Co or Ni that is really a metal, as FeSe is, though a real gap may also be over twice as wide.", "r²SCAN can choose the wrong magnetic order, or give one to a crystal that really has none."], "values": {"formation_energy_eV_per_atom": -0.416, "energy_above_hull_meV_per_atom": 31, "cohesive_energy_eV_per_atom": 3.29, "band_gap_eV": 0.63, "gap_is_direct": false, "least_direct_gap_eV": 0.95, "density_g_per_cm3": 6.31, "volume_Å3_per_atom": 24.48, "magnetic_order": "antiferromagnetic", "kind_of_order_is_decided_in_this_method": true, "net_moment_μB_per_formula_unit": 0.0, "formation_energy_with_spin_orbit_eV_per_atom": -0.308, "band_gap_with_spin_orbit_eV": 0.0, "dimensions_of_bonding": 3, "is_polar": false, "nearest_neighbours_Å": {"Fe–S": 2.39, "Bi–S": 2.61}, "neighbours": {"Bi1": "6 S at 2.72 to 2.97 Å [BiS₆ octahedron]", "Bi2": "5 S (1 at 2.61, 2 at 2.74 and 2 at 2.99 Å) [2 more S at 3.44 Å]", "Fe": "6 S (2 at 2.39 and 4 at 2.70 Å, the nearest two 180° apart) [FeS₆ octahedron, uneven bonds, angles 85 to 95°]", "S1": "4 Bi at 2.80 Å", "S2": "1 Fe at 2.39 Å and 3 Bi (2 at 2.74 and 1 at 2.97 Å)", "S3": "3 Bi (1 at 2.72 and 2 at 2.78 Å)", "S4": "3 Bi (1 at 2.61 and 2 at 2.99 Å) and 2 Fe at 2.70 Å"}, "shortest_distances_of_other_pairs_Å": {"Bi–Fe": 3.87, "Bi–Bi": 3.91, "Fe–Fe": 3.99}, "lowest_mixture_of_other_formulas": [{"formula": "Bi2S3", "space_group": "Pnma", "share_of_atoms": 0.833, "formation_energy_eV_per_atom": -0.427, "structure_is_from": "the Materials Project"}, {"formula": "FeS", "space_group": "P4/nmm", "share_of_atoms": 0.167, "formation_energy_eV_per_atom": -0.55, "structure_is_from": "the Materials Project"}], "energy_above_that_mixture_meV_per_atom": 31}, "measured": ["Measured at an unlisted temperature: a = 12.823 Å, b = 3.987 Å, c = 11.878 Å and β = 104.38° (Luo et al., Crystal Growth & Design, 2013; COD 4508261). The relaxed volume is 0.1% smaller. In the measured cell, the relaxed fractional coordinates put every atom within 0.07 Å of its measured place.", "Measured: volume 24.51 Å³/atom (293 K, diffraction)."], "structure": {"cell": {"a": 12.75, "b": 3.985, "c": 11.936, "beta": 104.33}, "sites": [["Bi", "4i", 0.1202, 0, 0.4233], ["Bi", "4i", 0.3175, 0, 0.1563], ["Fe", "2a", 0, 0, 0], ["S", "2d", 0, 0.5, 0.5], ["S", "4i", 0.0306, 0, 0.8103], ["S", "4i", 0.2535, 0, 0.6395], ["S", "4i", 0.3534, 0, 0.9505]], "relaxed_in": "r²SCAN", "before_relaxation": {"source": "a measured one from the Crystallography Open Database", "space_group": "C2/m", "cell": {"a": 12.823, "b": 3.987, "c": 11.878, "beta": 104.38}, "sites": [["Bi", "4i", 0.1212, 0, 0.4248], ["Bi", "4i", 0.3204, 0, 0.1615], ["Fe", "2a", 0, 0, 0], ["S", "2d", 0, 0.5, 0.5], ["S", "4i", 0.0297, 0, 0.8067], ["S", "4i", 0.2552, 0, 0.6436], ["S", "4i", 0.3536, 0, 0.9525]]}}, "notes_on_the_results": {"notes": ["Through its 6 S, Bi1 shares edges with 5 Bi, and corners with 4 Bi (Bi–S–Bi 114 to 180°) and 1 Fe. Through its 5 S, Bi2 shares edges with 4 Bi and 3 Fe, and corners with 2 Bi (Bi–S–Bi 114°) and 2 Fe. Through its 6 S, Fe shares edges with 6 Bi and 2 Fe, and corners with 6 Bi.", "The formation energy is relative to rhombohedral Bi, ferromagnetic bcc Fe and orthorhombic S₈.", "The relaxed crystal is itself among the listed phases, one from the Materials Project, and the Materials Project or the COD lists a sample in its space group.", "With spin–orbit coupling any gap is at most 0.02 eV."]}, "run_times": {"relaxation_and_ground_state": ["r²SCAN single point, 2 runs (12 atoms): 10 s (80 k-points, light settings) and 29 s (36 k-points, spin-polarised) on 4 vCPUs (AMD EPYC).", "r²SCAN single point, 12 runs (spin-polarised): from 9 s (12 atoms, 80 k-points, light settings) to 27 s (24 atoms, 80 k-points) on 16 vCPUs (AMD EPYC), summing to 3.2 min.", "r²SCAN relaxation (12 atoms, 80 k-points, spin-polarised, 7 steps): 21 s on 16 vCPUs (AMD EPYC).", "r²SCAN single point with band energies, 3 runs (24 atoms, spin-polarised): from 21 s (40 k-points, bands at 10 k-points) to 61 s (80 k-points, bands at 98 k-points) on 16 vCPUs (AMD EPYC), summing to 2.0 min.", "r²SCAN+SOC single point with band energies (24 atoms, 40 k-points, bands at 10 k-points): 5.9 min on 16 vCPUs (AMD EPYC).", "Together these used 3.1 vCPU-hours."]}}